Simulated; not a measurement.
{"formula": "PdSbAs", "space_group": "P2_13", "property": "plasma frequency and Fermi velocity", "method": {"name": "r²SCAN", "program": "The DFT code and BoltzTraP2 26.3.1", "known_error": "In our tests on 28 metals, its plasma frequencies missed the measured ones by 13% in the median and were mostly too high, most of all in the magnets Fe and FeSn, at 1.7 and 2.6 times the measured."}, "notes": ["BoltzTraP2 interpolated the bands from 352 irreducible k-points. The sums over the Fermi surface are at 300 K, without spin–orbit coupling. The plasma frequency is Drude's, unscreened. All electrons are taken to have one mean free path λ, which isn't calculated. Correlations that make electrons heavier are left out."], "values": {"plasma_frequency_eV": 2.51, "rms_fermi_velocity_1e5_m_per_s": 4.45, "resistivity_times_mean_free_path_1e-16_ohm_m2": 36.9}, "structure": {"cell": {"a": 6.28}, "sites": [["Pd", "4a", 0.0091, 0.0091, 0.0091], ["Sb", "4a", 0.3807, 0.3807, 0.3807], ["As", "4a", 0.6229, 0.6229, 0.6229]], "relaxed_in": "r²SCAN", "starting_structure": "a calculated one from the Materials Project"}, "ground_state": {"method": "r²SCAN", "program": "dft", "energy_above_hull_meV_per_atom": 11, "magnetic_order": "none"}, "notes_on_the_results": {"notes": ["On their own k-mesh, these sums have 0.25 states per eV and atom at the Fermi level."]}, "run_times": {"this_property": ["r²SCAN single point with band energies (12 atoms, 250 k-points, bands at 35 k-points): 35 s on 4 vCPUs (AMD EPYC).", "r²SCAN single point with band energies, 6 runs (12 atoms, 250 k-points): from 12 s (bands at 60 k-points) to 46 s (bands at 320 k-points) on 16 vCPUs (AMD EPYC), summing to 3.1 min.", "BoltzTraP2, band interpolation and Boltzmann transport, 4 runs (12 atoms, 8 bands): from 5 s (352 irreducible k-points) to 6 s (152 irreducible k-points) on 4 vCPUs (AMD EPYC), summing to 23 s.", "Together these used 54 vCPU-minutes."]}}